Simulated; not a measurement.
{"formula": "GaAlAs2", "space_group": "P-4m2", "property": "a dopant's or impurity's charge states, levels and formation energy", "of": {"defect": "K on Ga's site"}, "series": ["Guests on Ga's site in GaAlAs2 (P-4m2)", "K on Ga's site in different crystals"], "results": {"r²SCAN": {"method": {"name": "r²SCAN supercell at one k-point, searched from several starting structures in PBEsol, with more supplied afterwards, corrected for its size, and set against HSE06's band edges, with the energies of the states that are stable or nearly so from a larger supercell of 96 atoms at four k-points", "program": "VASP 6.6.1 for the supercells and the alignment of the band edges, and our DFT code for the host's permittivities, gap in HSE06 and competing phases, with our own scripts for the search, the relaxations and the size correction", "known_error": "As it's run here, against 16 measured levels of s and p elements on a site (12 in Si or Ge), this method was 0.09 eV off on average, or 7% of the gap (34% at worst), where guessing mid-gap is 31% off. That passed our mark. It gave no value for 2 more. The tests of the method as it's run here weren't blind: the calculation, and our rules for which values count, were refined after results on those cases had been seen, though nothing was fitted to them. Formation energies were checked only for 8 interstitial 3d metals in Si, and were 0.43 eV (16%) from measured ones on average, and mostly too low.", "formation_energies": "They are VASP's, all raised by 0.01 eV, which is our DFT code's difference from it on single points at a charge of −1, each with its own elements. That is because VASP's PAW files here are lighter."}, "values": {"host_band_gap_in_HSE06_eV": 1.85, "stable_charges": [1, 0, -1, -2], "further_charges_may_be_stable": true, "transition_levels": [{"charges": "+1/0", "above_valence_band_eV": 0.02, "below_conduction_band_eV": 1.82}, {"charges": "0/-1", "above_valence_band_eV": 0.68, "below_conduction_band_eV": 1.17}, {"charges": "-1/-2", "above_valence_band_eV": 1.03, "below_conduction_band_eV": 0.81}], "formation_energy_with_fermi_level_at_valence_band_top_eV": {"+1": 3.68, "0": 3.71, "-1": 4.38, "-2": 5.41}, "formation_energy_with_fermi_level_in_mid_gap_eV": 3.46, "growth_for_these_energies": {"favours_the_defect": "most", "chemical_potentials_from_elements_at_0_K_eV": {"K": -1.08, "Ga": -0.71}, "in_equilibrium_with": ["solid GaAs from the Materials Project", "solid K₃As₇ from the Materials Project", "solid K₂Ga₂As₃ from the Materials Project"]}, "unpaired_electrons": {"+1": 1, "0": null, "-1": 1, "-2": 0}}, "bader_charges": {"method": "Bader's partition of r²SCAN's density in our DFT code, on VASP's structures and spins, in units of e. They are usually much smaller than formal charges.", "by_the_cell's_charge": {"+2": {"guest": 0.77, "atom_that_it_replaces": 0.79, "nearest_neighbours": [{"element": "Ga", "count": 1, "mean_charge": 0.74, "in_the_perfect_crystal": 0.79}, {"element": "Al", "count": 1, "mean_charge": 2.11, "in_the_perfect_crystal": 2.11}, {"element": "As", "count": 4, "mean_charge": -1.3, "in_the_perfect_crystal": -1.45}]}, "+1": {"guest": 0.75, "atom_that_it_replaces": 0.79, "nearest_neighbours": [{"element": "Ga", "count": 1, "mean_charge": 0.74, "in_the_perfect_crystal": 0.79}, {"element": "As", "count": 4, "mean_charge": -1.4, "in_the_perfect_crystal": -1.45}]}, "0": {"guest": 0.74, "atom_that_it_replaces": 0.79, "nearest_neighbours": [{"element": "As", "count": 4, "mean_charge": -1.46, "in_the_perfect_crystal": -1.45}]}, "−1": {"guest": 0.72, "atom_that_it_replaces": 0.79, "nearest_neighbours": [{"element": "As", "count": 4, "mean_charge": -1.56, "in_the_perfect_crystal": -1.45}]}, "−2": {"guest": 0.72, "atom_that_it_replaces": 0.79, "nearest_neighbours": [{"element": "Ga", "count": 1, "mean_charge": 0.68, "in_the_perfect_crystal": 0.79}, {"element": "Al", "count": 1, "mean_charge": 2.07, "in_the_perfect_crystal": 2.11}, {"element": "As", "count": 4, "mean_charge": -1.64, "in_the_perfect_crystal": -1.45}]}}}, "second_code": {"method": "Our DFT code repeated the stable states in r²SCAN as single points on VASP's structures and spins, with its own PAW files and its own energies of the elements. It then searched each for a lower electronic state, with the spin free and the atoms held. The structures, the band edges, any change in a larger supercell and any hydrogen-like estimate are taken from the first calculation, so those aren't checked.", "levels_above_valence_band": {"(+1/0)": {"VASP_eV": 0.02, "dft_eV": 0.04, "difference_as_percent_of_the_gap": 0.8}, "(0/−1)": {"VASP_eV": 0.68, "dft_eV": 0.68, "difference_as_percent_of_the_gap": 0.1}, "(−1/−2)": {"VASP_eV": 1.03, "dft_eV": 1.02, "difference_as_percent_of_the_gap": -0.4}}, "formation_energy_from_the_elements_in_mid_gap": {"VASP_eV": 3.08, "dft_eV": 3.09, "difference_as_percent": 0.3}, "search_by_charge": {"+2": "It found a state 0.05 eV below its first run, with opposed moments and no net spin.", "+1": "It found no state more than 0.05 eV lower.", "0": "It found no state more than 0.05 eV lower.", "−1": "It found no state more than 0.05 eV lower.", "−2": "It found no state more than 0.05 eV lower."}}, "g0w0": {"method": "Our DFT code ran G₀W₀ from r²SCAN, without spin–orbit coupling, on the host's own cell, with a k-mesh of 4×4×3, and on the defect's closed shells, with the supercell's 48 sites and one k-point. A closed shell's quasiparticle gives the level with the atoms held, and our own code corrects that for the cell's size, taking its charge as a point. VASP's energy of the relaxation that follows is added where an electron leaves, and subtracted where one arrives. A level that takes several electrons at once is the mean of its steps. These levels weren't converged in the cell's size or checked against measurements, and a d or f level can depend strongly on the functional from which G₀W₀ starts.", "host's_gap_eV": 2.04, "levels": {"(−1/−2)": {"r²SCAN's_level_as_percent_of_HSE06's_gap": 56, "G₀W₀'s_level_above_its_valence_band_eV": 1.13, "as_percent_of_its_gap": 55, "steps": [{"from_charge": -2, "to_charge": -1, "G₀W₀'s_level_with_the_atoms_held_eV": 0.96, "r²SCAN's_relaxation_energy_eV": 0.26, "change_in_a_larger_supercell_eV": -0.09}]}}}}, "HSE06": {"method": {"name": "HSE06 supercell at one k-point, with the atoms relaxed from where r²SCAN left them after a search in PBEsol, and also from where the other hybrid did, and from the structures that were supplied afterwards, and corrected for its size, with r²SCAN's changes of energy in a larger supercell of 96 atoms at four k-points", "program": "Our DFT code, after the semilocal runs in VASP 6.6.1, with our own scripts for the search, the relaxations and the size correction", "known_error": "As it's run here, against 18 measured levels of s and p elements on a site (13 in Si or Ge), this method was 0.08 eV off on average, or 9% of the gap (36% at worst), and mostly too high, where guessing mid-gap is 32% off. That passed our mark. The tests of the method as it's run here weren't blind: the calculation, and our rules for which values count, were refined after results on those cases had been seen, though nothing was fitted to them."}, "values": {"host_band_gap_eV": 1.85, "stable_charges": [1, 0, -1, -2], "further_charges_may_be_stable": true, "transition_levels": [{"charges": "+1/0", "above_valence_band_eV": 0.12, "below_conduction_band_eV": 1.73}, {"charges": "0/-1", "above_valence_band_eV": 0.71, "below_conduction_band_eV": 1.14}, {"charges": "-1/-2", "above_valence_band_eV": 0.92, "below_conduction_band_eV": 0.93}], "capture_of_a_carrier": {"check_of_the_relaxation_energy": {"method": "r²SCAN in VASP, on its own structures, corrected for each cell's size", "in_the_first_supercell_at_one_k_point_eV": 0.2, "in_96_atoms_with_four_k_points_eV": 0.26}, "charge_before": -1, "captures": "electron", "zero_phonon_line_eV": 0.93, "relaxation_energy_eV": 0.25, "mean_phonon_energy_meV": 21, "huang_rhys_factor": null, "classical_barrier_to_nonradiative_capture_eV": 0.46, "emission_peak_if_radiative_eV": 0.68, "emission_width_at_300_K_eV": 0.27}}}, "DD-RSH-CAM": {"method": {"name": "DD-RSH-CAM supercell at one k-point, with the atoms relaxed from where r²SCAN left them after a search in PBEsol, and also from where the other hybrid did, and from the structures that were supplied afterwards, and corrected for its size, with r²SCAN's changes of energy in a larger supercell of 96 atoms at four k-points", "program": "Our DFT code, after the semilocal runs in VASP 6.6.1, with our own scripts for the search, the relaxations and the size correction", "known_error": "As it's run here, against 16 measured levels of s and p elements on a site (13 in Si or Ge), this method was 0.10 eV off on average, or 10% of the gap (42% at worst), and mostly too high, where guessing mid-gap is 31% off. That passed our mark. It gave no value for 2 more. The tests of the method as it's run here weren't blind: the calculation, and our rules for which values count, were refined after results on those cases had been seen, though nothing was fitted to them."}, "values": {"host_band_gap_eV": 2.01, "stable_charges": [1, 0, -1, -2], "further_charges_may_be_stable": true, "transition_levels": [{"charges": "+1/0", "above_valence_band_eV": 0.15, "below_conduction_band_eV": 1.86}, {"charges": "0/-1", "above_valence_band_eV": 0.76, "below_conduction_band_eV": 1.25}, {"charges": "-1/-2", "above_valence_band_eV": 1.01, "below_conduction_band_eV": 1.0}], "capture_of_a_carrier": {"check_of_the_relaxation_energy": {"method": "r²SCAN in VASP, on its own structures, corrected for each cell's size", "in_the_first_supercell_at_one_k_point_eV": 0.26, "in_96_atoms_with_four_k_points_eV": 0.17, "note": "If the defect's level is nearly degenerate, those four can hide a real Jahn–Teller distortion, and that cell's value may itself be too low."}, "doubt": "In r²SCAN a larger supercell with four k-points makes the relaxation energy 35% lower. If the defect's level is nearly degenerate, those four can hide a real Jahn–Teller distortion, and that cell's value may itself be too low. Neither cell's value is known to be right. This capture's own is the first cell's, so it and the distance, Huang–Rhys factor, barrier and emission that go with it can't be trusted. The zero-phonon line doesn't depend on it.", "charge_before": -2, "captures": "hole", "zero_phonon_line_eV": 1.01, "relaxation_energy_eV": 0.21, "mean_phonon_energy_meV": 22, "huang_rhys_factor": null, "classical_barrier_to_nonradiative_capture_eV": null, "emission_peak_if_radiative_eV": null, "emission_width_at_300_K_eV": null}}}}, "formation_energy_from_the_elements_in_mid_gap": {"about": "The guest comes from its element at 0 K, and any atom that it replaces returns to its own, so no compound limits their chemical potentials. The Fermi level is in the middle of HSE06's gap, and each method has its own lowest charge there. The elements have r²SCAN's structures and magnetic orders in each method, but for weak moments and moves worth under 0.05 eV, and any change that r²SCAN found in a larger supercell is added in each. Unless it's noted otherwise, the r²SCAN and rev-vdW-DF2 values are VASP's, shifted by our DFT code's difference from it on single points in r²SCAN. The HSE06 value comes from the same code and supercells as its levels, with no dispersion forces. The rev-vdW-DF2 value comes from single points in VASP on r²SCAN's structures and spins, at each charge within 0.5 eV of the lowest in r²SCAN. HSE06's and rev-vdW-DF2's formation energies haven't been checked against measurements. The charge in mid-gap is −1 in r²SCAN, −2 in HSE06, −1 in rev-vdW-DF2.", "r²SCAN": {"program": "VASP, shifted towards our DFT code", "charge": -1, "energy_eV": 3.09}, "HSE06": {"program": "our DFT code", "charge": -2, "energy_eV": 3.47, "by_charge_with_fermi_level_at_valence_band_top_eV": {"+1": 3.58, "0": 3.69, "−1": 4.4, "−2": 5.32}}, "rev-vdW-DF2": {"program": "VASP, shifted towards our DFT code", "charge": -1, "energy_eV": 2.84}, "agreement": {"on_the_sign": "they agree", "spread_eV": 0.63, "spread_as_percent_of_the_mean_size": 20}}, "explaining_quantities": {"about": "These are for the first supercell, and the charges that came out stable, except those whose energy is only an estimate. Each functional relaxes from the last one's structure, and stops once it's predicted to gain under 8 meV more (16 in r²SCAN, after its first step), so distances may be a few hundredths of an Å off its own minimum, or still the last one's. One k-point can split bonds that should be equal, by as much as 6% for a soft centre in a narrow gap, and so a splitting of that size doesn't show a real distortion. A guest's move off its site may be false too. Orbitals are Kohn–Sham ones at the supercell's one k-point, which misses the band edges, and count from that functional's own valence-band top with no correction for the cell's charge, so they aren't transition levels. The nearest atoms needn't all be bonded.", "host_band_edges_on_r²SCAN's_structure_with_the_mean_potentials_aligned": {"r²SCAN": {"valence_band_top_eV": 0.0, "conduction_band_bottom_eV": 1.45}, "HSE06": {"valence_band_top_eV": -0.2, "conduction_band_bottom_eV": 1.65}}, "host_static_permittivity_in_r²SCAN_principal_values": [11.8, 11.8, 11.8], "r²SCAN": {"moments_and_shares": "within VASP's atomic spheres", "nearest_atoms_of_the_replaced_atom_Å": {"As": [2.46, 2.46, 2.46, 2.46]}, "by_charge": {"+2": {"is_settled": false, "nearest_atoms_Å": {"As": [2.93, 2.98, 3.07, 3.16], "Ga": [3.29], "Al": [3.56]}, "guest_off_its_site_Å": 0.99, "largest_move_of_a_host_atom_Å": 1.11, "the_cell's_moment_μB": 2, "moment_on_the_guest_μB": 0.06, "highest_filled_orbital": {"eV": -0.18, "percent_on_the_guest": 2}, "lowest_empty_orbital": {"eV": 0.21, "percent_on_the_guest": 7}}, "+1": {"nearest_atoms_Å": {"As": [2.9, 2.94, 2.96, 3.12], "Ga": [3.34], "Al": [3.6]}, "guest_off_its_site_Å": 0.97, "largest_move_of_a_host_atom_Å": 1.15, "the_cell's_moment_μB": 1, "moment_on_the_guest_μB": 0.03, "highest_filled_orbital": {"eV": -0.01, "percent_on_the_guest": 3}, "lowest_empty_orbital": {"eV": 0.57, "percent_on_the_guest": 6}}, "0": {"is_settled": false, "nearest_atoms_Å": {"As": [2.86, 2.88, 3.02, 3.05], "Ga": [3.52, 3.56], "Al": [3.58]}, "guest_off_its_site_Å": 0.93, "largest_move_of_a_host_atom_Å": 0.87, "the_cell's_moment_μB": 2, "moment_on_the_guest_μB": 0.07, "highest_filled_orbital": {"eV": 0.04, "percent_on_the_guest": 2}, "lowest_empty_orbital": {"eV": 0.44, "percent_on_the_guest": 9}}, "-1": {"nearest_atoms_Å": {"As": [2.87, 2.88, 3.05, 3.05], "Ga": [3.52, 3.53], "Al": [3.53, 3.57]}, "guest_off_its_site_Å": 0.98, "largest_move_of_a_host_atom_Å": 0.88, "the_cell's_moment_μB": 1, "moment_on_the_guest_μB": 0.02, "highest_filled_orbital": {"eV": 0.31, "percent_on_the_guest": 8}, "lowest_empty_orbital": {"eV": 0.68, "percent_on_the_guest": 4}}, "-2": {"nearest_atoms_Å": {"As": [2.91, 2.92, 2.95, 3.0], "Ga": [3.35], "Al": [3.51]}, "guest_off_its_site_Å": 0.9, "largest_move_of_a_host_atom_Å": 1.3, "the_cell's_moment_μB": 0, "highest_filled_orbital": {"eV": 0.39, "percent_on_the_guest": 4}, "lowest_empty_orbital": {"eV": 2.22, "percent_on_the_guest": 1}}}}, "HSE06": {"moments_and_shares": "Hirshfeld's and Voronoi's, in our DFT code", "nearest_atoms_of_the_replaced_atom_Å": {"As": [2.46, 2.46, 2.46, 2.46]}, "by_charge": {"+2": {"is_settled": false, "nearest_atoms_Å": {"As": [2.94, 2.99, 3.06, 3.13], "Ga": [3.31], "Al": [3.6]}, "guest_off_its_site_Å": 0.95, "largest_move_of_a_host_atom_Å": 1.1, "the_cell's_moment_μB": 0, "highest_filled_orbital": {"eV": -0.29, "percent_on_the_guest": 1}, "lowest_empty_orbital": {"eV": 0.75, "percent_on_the_guest": 5}}, "+1": {"nearest_atoms_Å": {"As": [2.91, 2.95, 2.96, 3.08], "Ga": [3.37], "Al": [3.6, 3.63]}, "guest_off_its_site_Å": 0.96, "largest_move_of_a_host_atom_Å": 1.15, "the_cell's_moment_μB": 1, "moment_on_the_guest_μB": 0.05, "highest_filled_orbital": {"eV": -0.09, "percent_on_the_guest": 3}, "lowest_empty_orbital": {"eV": 0.96, "percent_on_the_guest": 5}}, "0": {"nearest_atoms_Å": {"As": [2.88, 2.89, 2.99, 3.01], "Ga": [3.54, 3.58]}, "guest_off_its_site_Å": 0.89, "largest_move_of_a_host_atom_Å": 0.86, "the_cell's_moment_μB": 2, "moment_on_the_guest_μB": 0.11, "highest_filled_orbital": {"eV": -0.02, "percent_on_the_guest": 2}, "lowest_empty_orbital": {"eV": 0.8, "percent_on_the_guest": 6}}, "-1": {"nearest_atoms_Å": {"As": [2.87, 2.88, 3.0, 3.01], "Ga": [3.53, 3.55], "Al": [3.56]}, "guest_off_its_site_Å": 0.93, "largest_move_of_a_host_atom_Å": 0.86, "the_cell's_moment_μB": 1, "moment_on_the_guest_μB": 0.05, "highest_filled_orbital": {"eV": 0.37, "percent_on_the_guest": 6}, "lowest_empty_orbital": {"eV": 0.98, "percent_on_the_guest": 5}}, "-2": {"nearest_atoms_Å": {"As": [2.9, 2.91, 2.93, 2.95], "Ga": [3.37], "Al": [3.53]}, "guest_off_its_site_Å": 0.86, "largest_move_of_a_host_atom_Å": 1.27, "the_cell's_moment_μB": 0, "highest_filled_orbital": {"eV": 0.34, "percent_on_the_guest": 4}, "lowest_empty_orbital": {"eV": 2.58, "percent_on_the_guest": 1}}}}, "DD-RSH-CAM": {"moments_and_shares": "Hirshfeld's and Voronoi's, in our DFT code", "nearest_atoms_of_the_replaced_atom_Å": {"As": [2.46, 2.46, 2.47, 2.47]}, "by_charge": {"+2": {"is_settled": false, "nearest_atoms_Å": {"As": [2.96, 3.0, 3.02, 3.12], "Ga": [3.3], "Al": [3.59, 3.63]}, "guest_off_its_site_Å": 0.95, "largest_move_of_a_host_atom_Å": 1.08, "the_cell's_moment_μB": 0, "highest_filled_orbital": {"eV": -0.27, "percent_on_the_guest": 2}, "lowest_empty_orbital": {"eV": 0.91, "percent_on_the_guest": 5}}, "+1": {"nearest_atoms_Å": {"As": [2.9, 2.94, 2.95, 3.07], "Ga": [3.35], "Al": [3.6, 3.61]}, "guest_off_its_site_Å": 0.98, "largest_move_of_a_host_atom_Å": 1.15, "the_cell's_moment_μB": 1, "moment_on_the_guest_μB": 0.05, "highest_filled_orbital": {"eV": -0.07, "percent_on_the_guest": 3}, "lowest_empty_orbital": {"eV": 1.05, "percent_on_the_guest": 5}}, "0": {"nearest_atoms_Å": {"As": [2.88, 2.89, 2.98, 2.99], "Ga": [3.52, 3.57]}, "guest_off_its_site_Å": 0.9, "largest_move_of_a_host_atom_Å": 0.86, "the_cell's_moment_μB": 2, "moment_on_the_guest_μB": 0.11, "highest_filled_orbital": {"eV": -0.01, "percent_on_the_guest": 2}, "lowest_empty_orbital": {"eV": 0.89, "percent_on_the_guest": 6}}, "-1": {"nearest_atoms_Å": {"As": [2.86, 2.88, 3.0, 3.01], "Ga": [3.53, 3.54], "Al": [3.55]}, "guest_off_its_site_Å": 0.94, "largest_move_of_a_host_atom_Å": 0.86, "the_cell's_moment_μB": 1, "moment_on_the_guest_μB": 0.05, "highest_filled_orbital": {"eV": 0.38, "percent_on_the_guest": 6}, "lowest_empty_orbital": {"eV": 1.13, "percent_on_the_guest": 5}}, "-2": {"nearest_atoms_Å": {"As": [2.9, 2.91, 2.93, 2.96], "Ga": [3.37], "Al": [3.52, 3.63]}, "guest_off_its_site_Å": 0.87, "largest_move_of_a_host_atom_Å": 1.28, "the_cell's_moment_μB": 0, "highest_filled_orbital": {"eV": 0.37, "percent_on_the_guest": 4}, "lowest_empty_orbital": {"eV": 2.65, "percent_on_the_guest": 1}}}}}, "structure": {"host": {"relaxed_in": "r²SCAN", "relaxed_by": "our DFT code", "cell": {"a": 4.014, "c": 5.669}, "sites": [["Ga", "1a", 0, 0, 0], ["Al", "1c", 0.5, 0.5, 0.5], ["As", "2g", 0, 0.5, 0.2507]], "starting_structure": "an ordered model of a disordered alloy, made by putting other elements into a structure from the Materials Project or the Crystallography Open Database and relaxing it with the learned potential PET-OMat"}, "defect_in_r²SCAN": {"supercell_vectors_Å": [[-4.014, -8.028, -5.669], [4.014, -8.028, 5.669], [-8.028, 4.014, 5.669]], "the_16_nearest_atoms_from_the_guest_by_charge_Å": {"+2, not settled": [["As", 1.82, -0.43, -2.26], ["As", -1.02, 2.26, 1.64], ["As", -1.01, -2.45, 1.54], ["As", -2.86, -0.16, -1.35], ["Ga", 3.27, -0.26, -0.17], ["Al", 1.1, 1.91, 2.8], ["As", 2.99, 1.77, 1.23], ["Al", 1.07, -2.2, 2.78], ["Al", 1.13, 1.81, -3.15], ["As", 3.02, -2.23, 1.28], ["Al", 0.82, -2.49, -2.99], ["Ga", -0.98, 3.93, -0.11], ["As", 1.01, 3.69, -1.56], ["As", 1.08, -0.14, 4.11], ["Ga", -0.94, -4.26, -0.05], ["Al", -2.98, 1.76, -2.87]], "+1": [["As", 1.92, 0.13, -2.17], ["As", -0.96, -2.1, 1.83], ["As", -0.94, 2.37, 1.51], ["As", -2.83, 0.37, -1.28], ["Ga", 3.33, 0.3, -0.05], ["Al", 1.14, -1.69, 2.97], ["Al", 0.93, -1.95, -2.92], ["As", 3.06, -1.68, 1.41], ["Ga", -0.92, -3.76, 0.06], ["Al", 1.04, 2.44, 2.85], ["Al", 1.19, 2.36, -3.03], ["As", 3.03, 2.31, 1.38], ["As", 1.07, -3.79, -1.36], ["Al", -2.98, -1.59, -2.74], ["As", 1.14, 0.41, 4.22], ["Ga", -0.9, 4.31, 0.1]], "0, not settled": [["As", -0.69, 2.04, 1.88], ["As", 1.98, -0.72, -1.97], ["As", -0.65, -2.59, 1.41], ["As", -2.58, -0.65, -1.49], ["Ga", 3.46, -0.66, 0.01], ["Ga", -0.69, 3.5, -0.07], ["Al", 1.43, 1.48, 2.93], ["Al", 1.4, 1.4, -3.04], ["As", 3.32, 1.38, 1.36], ["As", 1.33, 3.31, -1.48], ["Al", 1.3, -2.68, 2.79], ["Al", -2.7, 1.3, -2.89], ["Al", -2.79, 1.38, 2.86], ["Al", 1.38, -2.8, -3.03], ["As", 1.38, -0.62, 4.16], ["As", 3.33, -2.68, 1.37]], "-1": [["As", -0.73, -1.99, 1.93], ["As", 1.96, 0.76, -1.97], ["As", -0.65, 2.61, 1.42], ["As", -2.59, 0.65, -1.47], ["Ga", -0.68, -3.46, 0.0], ["Al", 1.39, -1.4, 2.93], ["Ga", 3.45, 0.74, -0.06], ["Al", 1.4, -1.34, -3.0], ["As", 3.3, -1.29, 1.37], ["As", 1.32, -3.27, -1.45], ["Al", 1.31, 2.76, 2.8], ["Al", -2.72, -1.29, -2.85], ["Al", -2.8, -1.32, 2.9], ["Al", 1.35, 2.82, -2.97], ["As", 1.36, 0.71, 4.16], ["As", -2.65, -3.3, -1.42]], "-2": [["As", -0.15, -2.23, 1.86], ["As", 2.02, 0.91, -1.89], ["As", -2.17, 0.84, -1.82], ["As", -0.06, 2.76, 1.18], ["Ga", -0.11, -3.33, -0.3], ["Al", 1.94, -1.29, 2.62], ["Al", -2.2, -1.24, 2.63], ["Al", 1.95, -1.11, -3.18], ["Al", -2.19, -1.15, -3.13], ["Ga", 3.9, 0.87, -0.38], ["As", 1.89, -3.14, -1.75], ["As", -2.1, -3.16, -1.7], ["As", 3.87, -1.15, 1.08], ["Ga", -4.11, 0.84, -0.4], ["Al", 1.89, 2.89, 2.54], ["Al", -2.06, 2.88, 2.51]]}}}, "notes": {"on all the methods": ["Charges from +2 to −2 were calculated, in a supercell of 48 atoms whose images lie 10.6 Å apart. There, at one mean-value k-point, away from Γ, VASP relaxed 94 defect structures with PBEsol, and then, with r²SCAN, the best at each charge that the defect held. A relaxation stops, often at its first step in the second functional, once it is predicted to gain under 4 meV more in the first or 8 meV in the second (16 after its first step), and that gain is counted. One that runs out of steps may have up to 50 meV left. The size correction (after Kumagai and Oba) uses a static permittivity of 11.8. Of the structures in PBEsol, 60 began from random distortions, at charges of +2, +1, 0, −1 and −2, and three of these came to no usable end. Where PBEsol left other forms near the best there, the lowest few were relaxed in r²SCAN too. Last, seven in PBEsol began from the best structure of a nearby charge. That stage, with its finds carried to nearby charges, lowered the first supercell's own state by 0.05 eV at 0. Since the first supercell's size can decide between close structures, eight more of them, at charges of +2, +1, 0, −1 and −2, were relaxed in r²SCAN in a larger one too. No clearly lower state came of that. After all that, one more structure was supplied, since other runs of ours suggested a lower state or a further stable charge. At 0 there was one from an earlier pass of this study, which only a hybrid had reached. That one was relaxed in r²SCAN in the first supercell and, if it was sound there, in the larger one, which decides. At 0 it gave no clearly lower state that is counted in r²SCAN.", "Only the nearest neighbours are listed, so longer bonds may be left out.", "Every value leaves out spin–orbit coupling, which in r²SCAN narrows the host's gap by 0.10 eV (7%).", "The host was relaxed with its symmetry kept. On a coarser k-mesh that both codes took, VASP's gap with the supercell's PAW files differs from our DFT code's in HSE06 by −0.003 eV (−0.2%), and in DD-RSH-CAM by −0.003 eV (−0.2%).", "DD-RSH-CAM's share of exact exchange comes from the electronic permittivity in r²SCAN, and wasn't made self-consistent. Fitted to the screening in the random-phase approximation on r²SCAN's bands, its inverse range is 1.20 Å⁻¹.", "The search can still miss a lower structure. In 91 settled defects of a random sample, twelve further random starting structures at each charge that they held lowered the least energy at some Fermi level by over 0.1 eV in 11, in r²SCAN's first supercell. The median of those falls was 0.4 eV (17% of the gap), and the largest 1.9 eV. Counting unstable charges too, 27 of 424 states fell by over 0.1 eV. This record's values include no such further random structures.", "At a charge of 0, the search's last stage replaced its earlier state, for a gain of under 0.5 eV. That earlier state could still be the lower in a larger supercell or a hybrid.", "To scale any error here, 0.1 eV is 5.4% of this crystal's gap in HSE06. The tests and other runs of ours that the methods' notes cite mostly used earlier builds of the programs."], "on r²SCAN": ["At a charge of +2, r²SCAN in our DFT code has a state with opposed moments and no net spin that lies 0.05 eV lower on the same structure. It has a carrier in a wide orbital, which that functional's narrow gap favours, so it may be false.", "Aligned by the mean electrostatic potential, HSE06's valence-band top lies 0.20 eV below r²SCAN's, and its conduction-band bottom 0.19 eV above r²SCAN's, whose gap is 1.45 eV with the supercell's settings. Unless it is said below, a deep level stays put while those edges move, so its depth changes by that edge's shift.", "With r²SCAN, VASP also relaxed the states that are stable or nearly so in a larger supercell, of 96 atoms whose images lie 13.9 Å apart, and corrected them likewise. That changed their energies by +0.29 eV at +2, +0.41 eV at +1, +0.13 eV at 0, +0.13 eV at −1, +0.18 eV at −1 with the hole trapped and +0.04 eV at −2. In that cell they and the perfect crystal were last relaxed with four k-points in place of one, which by itself changed their energies by up to 0.10 eV, except that a state with a trapped or a widely spread carrier kept one, and takes that change from a state without it. The results include those changes, while the structures and the relaxation that follows a capture are the first cell's. Any other charge takes the change of the nearest one that was repeated without a trapped carrier. Counting from the valence-band top, the first cell alone gave (+1/0) at 0.30 eV; (0/−1) at 0.68 eV; (−1/−2) at 1.12 eV. Not all of that is settled. A still larger cell might move (+2/+1), (+1/0) and the formation energy by up to as much again, either way.", "At a charge of −2, it has 4 As at 2.91 to 3.00 Å, 1 Ga at 3.35 Å and 1 Al at 3.51 Å, where Ga had 4 As at 2.46 Å, and lies 0.9 Å off the site, and one As atom has moved 1.3 Å away from the defect's site. At a charge of −1, with one unpaired electron and 57% of the atoms' spin on two As, it has 4 As at 2.87 to 3.05 Å, where Ga had 4 As at 2.46 Å, and lies 1.0 Å off the site, and 2 As atoms have moved 0.8 to 0.9 Å away from the defect's site. At a charge of 0, with two unpaired electrons and 55% of the atoms' spin on two As, it has 4 As at 2.86 to 3.05 Å, where Ga had 4 As at 2.46 Å, and lies 0.9 Å off the site, and 2 As atoms have moved 0.8 to 0.9 Å away from the defect's site. At a charge of +1, with one unpaired electron and 51% of the atoms' spin on one As, it has 4 As at 2.90 to 3.12 Å and 1 Ga at 3.34 Å, where Ga had 4 As at 2.46 Å, and lies 1.0 Å off the site, and one As atom has moved 1.1 Å away from the defect's site, and two As have formed a bond of 2.52 Å. At a charge of +2, with two unpaired electrons and 57% of the atoms' spin on two As, it has 4 As at 2.93 to 3.16 Å, 1 Ga at 3.29 Å and 1 Al at 3.56 Å, where Ga had 4 As at 2.46 Å, and lies 1.0 Å off the site, and one As atom has moved 1.1 Å away from the defect's site, and two As have formed a bond of 2.52 Å.", "These energies put the crystal 4 meV per atom above its competing phases of other formulas, which is within the functional's error, so it is taken as level with them, which narrows the chemical potentials' range or fixes them.", "The atoms then move, by 7.8 amu^½ Å in mass-weighted distance, and give 0.26 eV to phonons. Of that relaxation, 0.03 eV is the correction for the cell's size, mostly for the ions' polarisation beyond it. The motion and its forces are only those within the cell. By the forces that set off that motion, the phonons' mean energy is 17 meV. Any error in HSE06's gap passes into these energies. In our tests of an earlier version of this method in GaN, emission peaks were 0.15 to 0.9 eV too low, or 4 to 26% of its gap. In r²SCAN a larger supercell with four k-points makes the relaxation energy 35% lower. If the defect's level is nearly degenerate, those four can hide a real Jahn–Teller distortion, and that cell's value may itself be too low. Neither cell's value is known to be right. This capture's own is the first cell's, so it and the distance, Huang–Rhys factor, barrier and emission that go with it can't be trusted. The zero-phonon line doesn't depend on it.", "The spin isn't settled, since in the first supercell, with no unpaired electrons the charge of 0 lies only about 0.01 eV higher than with two.", "At a charge of +2 the last hole lies on the host, is repelled by the defect, and is bound by less than the valence-band top moves from r²SCAN to HSE06, so that charge isn't counted. Whether a charge more positive than +1 is stable isn't known, since that turns on an energy that this method can't give.", "These numbers aren't settled, and are only for information. With the Fermi level at the valence-band top, the formation energy came out at 3.67 eV at a charge of +2. Counted from the valence-band top, the runs put the level (+2/+1) at 0.01 eV.", "The supercell's shape and volume were held, and the strain around this K reaches its images, so the formation energies may be too high or too low.", "The level (+1/0) lies inside r²SCAN's own valence band, and would leave the gap if it moved with that edge to HSE06's.", "The chemical potentials rest on energies at 0 K in r²SCAN, by our DFT code, of the elements, the host and any competing phases, each relaxed within its symmetry and searched for lower magnetic states in small cells. Those phases were picked from lists of known and predicted crystals by earlier calculations and learned potentials' estimates, so one may have been missed. Unmeasured cells that seem to be only the host with a little of the guest weren't counted.", "The potentials depend on a compound of which our lists have no measured structure. If it isn't really so stable, the defect would usually cost less."], "on HSE06": ["Our DFT code then relaxed the perfect cell and ten of the defect's structures in HSE06, on the same lattice. The perfect cell's atoms hardly moved. The valence-band top and the gap of 1.85 eV are HSE06's by our DFT code for the crystal's own cell, whose atoms were relaxed likewise, but on a k-mesh and with its symmetry kept. That hardly changed the gap.", "A charge of +2 isn't counted, since in r²SCAN the last carrier at +2 lies on the host, and is repelled by the defect.", "At each structure's end our DFT code searched for a lower electronic state, with the net spin free. The atoms were held in that search, so it can miss a state that is lower only once they have moved. At a charge of +2 the state that counts is that search's, with opposed moments and no net spin, and lies 0.05 eV below the state with two unpaired electrons from which the search began, which is part of its gain on relaxing.", "At a charge of +2 the defect was also relaxed from the structure and spin that it has in DD-RSH-CAM, which gave no clearly lower state that it holds tightly. Last, this hybrid relaxed the defect straight from each supplied structure. At 0 that gave no clearly lower state that is counted.", "With r²SCAN, VASP also relaxed the states that are stable or nearly so in a larger supercell, of 96 atoms whose images lie 13.9 Å apart, and corrected them likewise. That changed their energies by +0.29 eV at +2, +0.41 eV at +1, +0.13 eV at 0, +0.13 eV at −1 and +0.04 eV at −2. In that cell they and the perfect crystal were last relaxed with four k-points in place of one, which by itself changed their energies by up to 0.10 eV, except that a state with a trapped or a widely spread carrier kept one, and takes that change from a state without it. HSE06 wasn't run in that cell, and its energies at those charges are given the same changes. A still larger cell might move a level by up to as much again, either way. Any other charge takes the change of the nearest one that was repeated without a trapped carrier. Where its own hole is spread and not trapped, that state takes the change of the one without it.", "As the Fermi level rises through the gap, the defect's charge seems to go from +2 to +1, then 0, then −1, then −2. (+2/+1) isn't settled, and came out 0.03 eV above the valence-band top and 1.81 eV below the conduction-band bottom. (+1/0) lies 0.12 eV above the valence-band top and 1.73 eV below the conduction-band bottom. (0/−1) lies 0.71 eV above the valence-band top and 1.14 eV below the conduction-band bottom. (−1/−2) lies 0.92 eV above the valence-band top and 0.93 eV below the conduction-band bottom.", "Not all of that study's levels are settled.", "At a charge of −2, it has 4 As at 2.90 to 2.95 Å, 1 Ga at 3.37 Å and 1 Al at 3.53 Å, where Ga had 4 As at 2.46 Å, and lies 0.9 Å off the site, and one As atom has moved 1.3 Å away from the defect's site. At a charge of −1, with one unpaired electron and 41% of the atoms' spin on one As, it has 4 As at 2.87 to 3.01 Å, where Ga had 4 As at 2.46 Å, and lies 0.9 Å off the site, and 2 As atoms have moved 0.8 to 0.9 Å away from the defect's site. At a charge of 0, with two unpaired electrons and 55% of the atoms' spin on two As, it has 4 As at 2.88 to 3.01 Å, where Ga had 4 As at 2.46 Å, and lies 0.9 Å off the site, and 2 As atoms have moved 0.8 to 0.9 Å away from the defect's site. At a charge of +1, with one unpaired electron and 54% of the atoms' spin on one As, it has 4 As at 2.91 to 3.08 Å and 1 Ga at 3.37 Å, where Ga had 4 As at 2.46 Å, and lies 1.0 Å off the site, and one As atom has moved 1.2 Å away from the defect's site, and two As have formed a bond of 2.48 Å. At a charge of +2, it has 4 As at 2.94 to 3.13 Å and 1 Ga at 3.31 Å, where Ga had 4 As at 2.46 Å, and lies 0.9 Å off the site, and one As atom has moved 1.1 Å away from the defect's site, and two As have formed a bond of 2.49 Å.", "The defect's own relaxation in HSE06 gained 0.07 eV at +2, 0.03 eV at +1, 0.01 eV at 0, 0.02 eV at −1 and 0.01 eV at −2.", "At a charge of −1 the defect can capture an electron from the conduction-band bottom, which frees 0.93 eV. The atoms then move, by 7.7 amu^½ Å in mass-weighted distance, and give 0.25 eV to phonons, so the emission peaks at 0.68 eV. Of that relaxation, 0.04 eV is the correction for the cell's size, mostly for the ions' polarisation beyond it. The motion and its forces are only those within the cell. By the forces that set off that motion, the phonons' mean energy is 21 meV. That makes the band 0.17 eV wide at half its height in the cold, and 0.27 eV at 300 K. The two states' parabolas cross 0.46 eV up, which is the classical barrier to capture without light. Any error in HSE06's gap passes into these energies. Stiff modes rule the phonons' mean energy, and far softer ones the atoms' motion, so that Huang–Rhys factor can't be trusted. This hybrid's light, as it's calculated here, wasn't checked against measurement.", "That near the valence-band top, and at so high a charge, (+2/+1) may not lie in the gap at all, given the error of the correction for the cell's size.", "The charge −1 is stable by only 0.11 eV, which is within this method's error, so it may not be stable at all.", "The search can miss holes that are trapped on separate anions, and the hybrid was given a further start for them only where its notes say so, on one choice of atoms. So a state with several holes may lie lower than any here, by some tenths of an eV or more, which would move or add levels on the valence band's side.", "This K has no valence electron left to give once the defect's charge is −2, so at +2 the further holes are on the host's atoms."], "on DD-RSH-CAM": ["Our DFT code then relaxed the perfect cell and ten of the defect's structures in DD-RSH-CAM, on the same lattice. The perfect cell's atoms moved by up to 0.01 Å, which gained 0.01 eV, and the defect's structures were given the same moves beforehand. The valence-band top and the gap of 2.01 eV are DD-RSH-CAM's by our DFT code for the crystal's own cell, whose atoms were relaxed likewise, but on a k-mesh and with its symmetry kept. That narrowed the gap by 0.01 eV. DD-RSH-CAM's share of exact exchange falls from 100% at short range to 10% at long range, which is the inverse of the crystal's electronic permittivity, and is half way between at 0.4 Å.", "A charge of +2 isn't counted, since in r²SCAN the last carrier at +2 lies on the host, and is repelled by the defect.", "At each structure's end our DFT code searched for a lower electronic state, with the net spin free. The atoms were held in that search, so it can miss a state that is lower only once they have moved. At a charge of +2 the state that counts is that search's, with opposed moments and no net spin, and lies 0.19 eV below the state with no net spin from which the search began, which is part of its gain on relaxing.", "At a charge of +2 the defect was also relaxed from the structure and spin that it has in HSE06, which gave no clearly lower state that it holds tightly. Last, this hybrid relaxed the defect straight from each supplied structure. At 0 that gave no clearly lower state that is counted.", "With r²SCAN, VASP also relaxed the states that are stable or nearly so in a larger supercell, of 96 atoms whose images lie 13.9 Å apart, and corrected them likewise. That changed their energies by +0.29 eV at +2, +0.41 eV at +1, +0.13 eV at 0, +0.13 eV at −1 and +0.04 eV at −2. In that cell they and the perfect crystal were last relaxed with four k-points in place of one, which by itself changed their energies by up to 0.10 eV, except that a state with a trapped or a widely spread carrier kept one, and takes that change from a state without it. DD-RSH-CAM wasn't run in that cell, and its energies at those charges are given the same changes. A still larger cell might move a level by up to as much again, either way. Any other charge takes the change of the nearest one that was repeated without a trapped carrier. Where its own hole is spread and not trapped, that state takes the change of the one without it.", "As the Fermi level rises through the gap, the defect's charge seems to go from +2 to +1, then 0, then −1, then −2. (+2/+1) isn't settled, and came out 0.09 eV above the valence-band top and 1.92 eV below the conduction-band bottom. (+1/0) lies 0.15 eV above the valence-band top and 1.86 eV below the conduction-band bottom. (0/−1) lies 0.76 eV above the valence-band top and 1.25 eV below the conduction-band bottom. (−1/−2) lies 1.01 eV above the valence-band top and 1.00 eV below the conduction-band bottom.", "That puts (+2/+1) 1.84 eV, (+1/0) 1.82 eV, (0/−1) 1.17 eV and (−1/−2) 0.81 eV below HSE06's conduction-band bottom. Not all of that study's levels are settled.", "At a charge of −2, it has 4 As at 2.90 to 2.96 Å, 1 Ga at 3.37 Å and 1 Al at 3.52 Å, where Ga had 4 As at 2.46 Å, and lies 0.9 Å off the site, and one As atom has moved 1.3 Å away from the defect's site. At a charge of −1, with one unpaired electron and 56% of the atoms' spin on two As, it has 4 As at 2.86 to 3.01 Å, where Ga had 4 As at 2.46 Å, and lies 0.9 Å off the site, and 2 As atoms have moved 0.8 to 0.9 Å away from the defect's site. At a charge of 0, with two unpaired electrons and 54% of the atoms' spin on two As, it has 4 As at 2.88 to 2.99 Å, where Ga had 4 As at 2.46 Å, and lies 0.9 Å off the site, and 2 As atoms have moved 0.8 to 0.9 Å away from the defect's site. At a charge of +1, with one unpaired electron and 53% of the atoms' spin on one As, it has 4 As at 2.90 to 3.07 Å and 1 Ga at 3.35 Å, where Ga had 4 As at 2.46 Å, and lies 1.0 Å off the site, and one As atom has moved 1.2 Å away from the defect's site, and two As have formed a bond of 2.49 Å. At a charge of +2, it has 4 As at 2.96 to 3.12 Å, 1 Ga at 3.30 Å and 1 Al at 3.59 Å, where Ga had 4 As at 2.46 Å, and lies 0.9 Å off the site, and one As atom has moved 1.1 Å away from the defect's site, and two As have formed a bond of 2.50 Å.", "The defect's own relaxation in DD-RSH-CAM gained 0.22 eV at +2, 0.03 eV at +1, 0.01 eV at 0, 0.02 eV at −1 and 0.02 eV at −2.", "At a charge of −2 the defect can capture a hole from the valence-band top, which frees 1.01 eV. The atoms then move, by 7.8 amu^½ Å in mass-weighted distance, and give 0.21 eV to phonons. Of that relaxation, 0.03 eV is the correction for the cell's size, mostly for the ions' polarisation beyond it. The motion and its forces are only those within the cell. By the forces that set off that motion, the phonons' mean energy is 22 meV. Any error in DD-RSH-CAM's gap passes into these energies. This hybrid's light, as it's calculated here, wasn't checked against measurement. In r²SCAN a larger supercell with four k-points makes the relaxation energy 35% lower. If the defect's level is nearly degenerate, those four can hide a real Jahn–Teller distortion, and that cell's value may itself be too low. Neither cell's value is known to be right. This capture's own is the first cell's, so it and the distance, Huang–Rhys factor, barrier and emission that go with it can't be trusted. The zero-phonon line doesn't depend on it.", "That near the valence-band top, and at so high a charge, (+2/+1) may not lie in the gap at all, given the error of the correction for the cell's size.", "The search can miss holes that are trapped on separate anions, and the hybrid was given a further start for them only where its notes say so, on one choice of atoms. So a state with several holes may lie lower than any here, by some tenths of an eV or more, which would move or add levels on the valence band's side.", "This K has no valence electron left to give once the defect's charge is −2, so at +2 the further holes are on the host's atoms."]}, "run_times": ["HSE06 single point, with a search for lower states, in our DFT code, 2 runs (48 atoms): 43 to 100 s each on 8 vCPUs (AMD EPYC).", "HSE06 relaxation, with a search for lower states, in our DFT code, 11 runs (48 atoms): 65 to 2,413 s each on 8 vCPUs (AMD EPYC, Intel Xeon).", "HSE06 band edges of the host in our DFT code (4 atoms): 5 s on 16 vCPUs (AMD EPYC).", "HSE06 relaxation of the host's own cell in our DFT code (4 atoms): 9 s on 8 vCPUs (AMD EPYC).", "HSE06 band edges of the host in our DFT code (4 atoms): 15 s on 8 vCPUs (Intel Xeon).", "DD-RSH-CAM single point, with a search for lower states, in our DFT code, 2 runs (48 atoms): 183 to 251 s each on 8 vCPUs (AMD EPYC).", "DD-RSH-CAM relaxation, with a search for lower states, in our DFT code, 11 runs (48 atoms): 120 to 2,209 s each on 8 vCPUs (AMD EPYC, Intel Xeon).", "DD-RSH-CAM band edges of the host in our DFT code (4 atoms): 6 s on 16 vCPUs (AMD EPYC).", "DD-RSH-CAM relaxation of the host's own cell in our DFT code (4 atoms): 11 s on 8 vCPUs (AMD EPYC).", "DD-RSH-CAM band edges of the host in our DFT code (4 atoms): 22 s on 8 vCPUs (Intel Xeon).", "HSE06 single point of a reference in our DFT code, 2 runs (1 to 4 atoms): 9 to 23 s each on 8 vCPUs (AMD EPYC).", "r²SCAN single point, with a search for lower states, in our DFT code, 6 runs (48 atoms): 27 to 131 s each on 8 vCPUs (AMD EPYC, Intel Xeon).", "r²SCAN single point of a reference in our DFT code, 2 runs (1 to 4 atoms): 4 to 6 s each on 8 vCPUs (AMD EPYC, Intel Xeon).", "G₀W₀ of the host in our DFT code (4 atoms): 7 s on 16 vCPUs (AMD EPYC).", "G₀W₀ of a doped supercell in our DFT code (48 atoms): 74 s on 16 vCPUs (AMD EPYC)."]}